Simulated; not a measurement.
{"property": "adsorption energy", "adsorbate": "SiH3(NMe2)", "adsorbate_name": "(dimethylamino)silane", "adsorbate_formula": "C2H9NSi", "surface": "W(110), with half a layer of O in threefold hollows (2×1)", "series": ["Adsorption of the dimethylaminosilanes on W(110), with half a layer of O in threefold hollows (2×1), changing the number of amino groups", "Adsorption of the monoaminosilanes on W(110), with half a layer of O in threefold hollows (2×1), changing the amino group", "Adsorption of SiH3(NMe2) on metals with adsorbed O, changing the metal, with its usual cover of O"], "definition": "The energy of the slab with one adsorbate, less those of the relaxed clean slab and the free adsorbate, so that a negative one means binding. It has no zero-point, thermal or spin–orbit term.", "method": "Plane-wave PAW DFT, with a dipole correction and Gaussian smearing of 0.2 eV, extrapolated to none. r²SCAN+rVV10 relaxed the slabs at a cutoff of 570 eV with a Γ-centred 3×3 mesh. rev-vdW-DF2 and vdW-DF2 each relaxed the lowest structure and its references again, with no search of its own (so a looser form may be lower in it) and with the slab scaled to its own lattice, at 510 eV (570 for vdW-DF2). The free adsorbate is in a box, at Γ with 0.01 eV of smearing, relaxed from a conformer that the learned potential OrbMol chose. The DFT code's cutoffs are the middle of a smooth edge, and its single points have its search for lower electronic states. The slab's runs have no spin.", "slab": "The slab was cut from the bulk crystal, with 4 atomic layers. The lowest 2 are held at the bulk's places. Its cell has 64 W and 8 O, and one adsorbate on one side, which is 0.88 per nm².", "search": "The learned potential PET-MAD with D3 and another learned potential proposed poses from 240 starts and 48 further moves. DFT took a few steps in 13 trials, and went on to relax 5. The search was for the whole molecule, and didn't look for its reactions, whose products may lie much lower. Starts were put in contact, so a barrier may lie between the gas and a structure here.", "known_errors": "This sort of face wasn't checked against measurements. On others r²SCAN+rVV10 mostly bound small adsorbates too strongly, with mean errors of 23% for atoms, radicals and CO on bare metals, 31% for other molecules there and 41% on bare conducting compounds. Against the RPA on its own structures, on Cu, Ru, Mo and TiN, r²SCAN+rVV10 bound molecules more strongly by 0.42 eV on average (44%, in 38 cases), and atoms and radicals by 0.45 eV (12%, in 17). rev-vdW-DF2 did so by 21% and 13%. In 70 random cases, two searches that were at least as thorough as this one differed by over 0.05 eV in five (by up to 1.2 eV, or about 50%), and in a sixth only one of them found a minimum with the molecule whole. So a lower structure is missed in a few per cent or more. In 25 cases, 1.3 to 2 times the area moved the energy by 0.02 eV on average (1%), and 0.19 at most. On ten metallic faces two more held layers moved CO's and O's energies by 0.06 eV on average (2%), and by 0.13 at most.", "doubts": ["Some of these results are doubtful; see the notes after them."], "adsorption_energy_eV": {"r²SCAN+rVV10": -1.66, "rev-vdW-DF2": null, "vdW-DF2": -0.42}, "why_null": {"rev-vdW-DF2": "It didn't keep this form in that functional. It is split into C2H8NSi (bonded to the surface's W) and H (bonded to the surface's W). Within the adsorbate 1 Si–H bond opened."}, "agreement": "The 2 functionals agree on the sign. They span 1.24 eV, or 75% of r²SCAN+rVV10's value.", "lower_product_from_another_start": {"about": "So in r²SCAN+rVV10 the whole adsorbate is at best metastable. The barrier to this wasn't calculated and may be high, and other products may lie lower.", "binding": "It is split into C2H8NSi (bonded to the surface's O) and H (bonded to the surface's W). Within the adsorbate 1 Si–H bond opened.", "energy_from_the_same_zero_eV": {"r²SCAN+rVV10": -1.88, "rev-vdW-DF2": -1.64, "vdW-DF2": -1.29}}, "in_r²SCAN+rVV10": {"geometry": {"about": "A bond here is a distance within 0.4 Å of the sum of two covalent radii, or 0.3 Å with H.", "binding": "Its Si is bonded to 3 W of the surface; 2 of its H are each bonded to 1 W of the surface.", "bonds_to_the_surface": {"adsorbate Si (which had bonds to 3 H and 1 N) to surface W (which had 1 O among its neighbours)": {"ang": [2.52, 2.61], "bond_index_ICOBI": [0.41, 0.37]}, "adsorbate H (which had bonds to 1 Si) to surface W (which had 1 O among its neighbours)": {"ang": [1.83, 1.84], "bond_index_ICOBI": [0.31, 0.32]}, "adsorbate Si (which had bonds to 3 H and 1 N) to surface W (which had 2 O among its neighbours)": {"ang": [3.07], "bond_index_ICOBI": [0.07]}}, "height_of_its_lowest_Si_over_the_outermost_O_ang": 1.06, "its_most_changed_bonds_free_and_adsorbed_ang": {"Si–H": [[1.483, 1.789], [1.483, 1.716], [1.496, 1.485]], "Si–N": [[1.717, 1.741]], "C–N": [[1.45, 1.462], [1.45, 1.462]]}, "largest_move_in_the_slab_but_for_H_ang": {"O": 0.26}, "shortest_distance_to_its_periodic_images_ang": 6.77}, "parts_of_the_energy_eV": {"straining_the_slab": 0.56, "straining_the_adsorbate": 1.72, "joining_the_two_in_those_shapes": -3.94}, "rVV10's_term_within_the_whole_eV": -0.58, "bader_charges_e": {"net_on_the_adsorbate's_atoms": -0.25, "at_its_closest_bonds_before_and_after": {"adsorbate H (which had bonds to 1 Si)": [-0.7, -0.54], "surface W (which had 1 O among its neighbours)": [0.39, 0.46], "adsorbate Si (which had bonds to 3 H and 1 N)": [2.9, 2.14], "surface W (which had 2 O among its neighbours)": [0.64, 0.76]}}, "dipole_of_the_free_adsorbate_debye": 1.03, "work_function_clean_and_covered_eV": [5.13, 4.38], "d_band_centre_of_the_clean_site_from_the_fermi_level_eV": {"W": -0.18}, "other_relaxed_structures": [{"binding": "1 of its H is bonded to 1 W of the surface.", "closest_bonds": ["adsorbate H (which had bonds to 1 Si) to surface W (which had 1 O among its neighbours), 1.88 Å"], "energy_from_the_same_zero_eV": -0.98}], "structure": {"about": "In Å, from the slab's nearest atom, with z along the outward normal.", "cell_ang": [[10.951, 0.0, 0.0], [-3.65, 10.325, 0.0], [0.0, 0.0, 29.0]], "adsorbate": ["Si -0.77 1.08 2.15", "H -1.65 2.57 1.70", "H -0.10 -0.46 1.77", "H 0.15 1.59 3.19", "C -2.02 -0.95 3.53", "N -2.19 0.33 2.83", "C -3.14 1.16 3.56", "H -2.98 -1.46 3.59", "H -1.63 -0.79 4.54", "H -1.32 -1.60 2.99", "H -4.11 0.65 3.62", "H -2.78 1.36 4.57", "H -3.30 2.11 3.06"], "nearest_atoms_of_the_slab": ["W 0.00 0.00 0.00", "W -0.93 2.56 0.00", "O 1.68 0.93 1.13", "O -4.16 0.86 1.05", "O -3.18 -1.79 1.09", "O 0.67 3.50 1.11", "W -3.56 2.51 -0.07", "O 2.38 -1.74 1.10", "W -2.66 -0.08 0.02", "O -4.95 3.44 1.08", "W 0.93 -2.55 -0.08", "W -1.81 5.20 -0.11", "W -1.72 -2.66 -0.06", "O -2.21 -4.31 1.08", "W 2.87 -0.08 -0.08", "O -0.39 6.01 1.08", "W 1.96 2.52 -0.10"]}}, "as_the_other_functionals_relaxed_it": {"vdW-DF2": {"lattice_longer_by_percent": 2.7, "binding": "Its Si is bonded to 2 W of the surface; 2 of its H are each bonded to 1 W of the surface.", "bond_from_its_Si_to_W_ang": 2.64}}, "orbital_levels_from_the_vacuum_eV": {"about": "An empty level within 1.2 eV of the vacuum is left out.", "r²SCAN+rVV10": {"free_adsorbate": {"highest_filled": -5.36}}}, "notes_on_the_results": {"doubts": ["It counts as whole, but has 1 Si–H bond stretched by over 18%, and so has gone part of the way to a reaction."]}, "runs_below": "They are those on the slab with its adsorbate, and any that ran out of memory. The references' had like inputs, and are left out with their warnings. The first steps were stopped after six on purpose, which the DFT code can call a failure.", "run_times": ["relaxations with a learned potential, and not DFT (85 atoms): 41 s on one shared H100.", "search for poses with the learned potential PET-MAD-S 1.6.0 and D3 (85 atoms): 507 s on 16 vCPUs (Intel Xeon).", "r²SCAN+rVV10 first steps from several poses in the DFT code, 4 runs (85 atoms): 1,261 to 2,325 s each on 8 vCPUs (AMD EPYC, Intel Xeon).", "r²SCAN+rVV10 relaxation, 5 runs (85 atoms): 370 to 1,082 s each on 8 vCPUs (AMD EPYC).", "r²SCAN+rVV10 single point, 3 runs (85 atoms): 170 to 380 s each on 16 vCPUs (AMD EPYC).", "run in the DFT code that needed more memory, 3 runs: 103 to 581 s each on 8 vCPUs (AMD EPYC, Intel Xeon).", "rev-vdW-DF2 relaxation, 2 runs (85 atoms): 372 to 818 s each on 8 vCPUs (AMD EPYC).", "rev-vdW-DF2 single point, 2 runs (85 atoms): 58 to 80 s each on 16 vCPUs (AMD EPYC).", "vdW-DF2 relaxation, 2 runs (85 atoms): 422 to 1,892 s each on 16 vCPUs (AMD EPYC, Intel Xeon).", "vdW-DF2 single point, 2 runs (85 atoms): 113 to 129 s each on 16 vCPUs (AMD EPYC, Intel Xeon)."]}